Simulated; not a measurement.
{"film": "amorphous Ga–Zn oxide (Ga:Zn = 5:1)", "defect": "an added O₂ molecule", "method": "Plane-wave PAW DFT in our DFT code, at the one k-point (¼, ¼, ¼) and at the film's own fixed lattice. r²SCAN found the structures, with the middle of a smooth cutoff at 330 eV in the searches and then at 540 eV. HSE06, DD-PBE0 and HISS are single points at those structures, at 510 eV. DD-PBE0 has 1/ε∞ = 0.309 of exact exchange, by the film's calculated ε∞, and HISS is a double range-separated hybrid. An even number of electrons was relaxed without spin, and then tested for a lower magnetic state in r²SCAN, but not in the hybrids. \"HSE06, relaxed\" is no single point, but has each structure converged again in HSE06. At each charge DFT relaxed starting structures about the site. Where a first round of those gave a form of the wanted sort, with an even number of electrons, a learned potential proposed more. The lowest form of that sort was taken, which needn't be the lowest in the cell. Where hops were searched, it then settled, step by step, into any lower minimum that it reaches with its charge kept, either over less than 0.2 eV or, if that minimum is no hop away, by a way no higher than its lowest hop. The film wasn't annealed about it. The two added O stay bonded: as a molecule at 0, a superoxide at −1 and a peroxide at −2. Unlike other even forms, the molecule was relaxed with spin, as a triplet, and has to keep at least 1.4 of its spin of 2 on its own atoms. Two separate added O may lie lower, and so may the charge −4, as two oxide ions. The first starts lay within about 3.5 Å of the chosen O, and were followed wherever they relaxed to. No dispersion correction was added, which would lower a molecule's energy in the film. Its turning and rattling are treated as harmonic vibrations, which is crude in a wide void. A formation energy has the Fermi level at the same method's conduction edge, counts O from ½O₂ at rest, and has Kumagai and Oba's correction for a charge's images. A level (q/q′) is the Fermi level at which those charges' lowest forms tie. Unless they say otherwise, levels are counted from the same method's conduction edge in the perfect cell, with its atoms at rest, so a positive one is in the band. The valence edge is that cell's highest filled level, and a level under it means that the holes would rather be in the band. Two charges' forms may lie at different places, and what is calculated from both then includes the energy of that move. A site that has no such form, as one that traps nothing, has no value. Two sites that lead to one form count once. Each quantity is over the sites that have it in all the methods shown, if there are at least four, and a method that lacks over a fifth of its sites isn't shown. Any groups are by the metals about the defect's anion, or for a level or a filling about the O that was taken out.", "film's_making": "The film is modelled by 8 cubic, periodic and stoichiometric cells of 174 atoms, with no surface and no hydrogen of their own. A learned potential cooled each from a melt, at 10 K/ps from 1,900 to 700 K, at no pressure. r²SCAN relaxed the cells to zero pressure, though a cube keeps a shear stress of about 1 GPa, and aged them: it put a vacancy (neutral, and +2) or a proton at each O, or a hydride beside each metal atom, relaxed, undid that and relaxed again, and kept any form that was over 0.04 eV lower with no O–O or metal–metal bond. A wider search can still find lower ones. A sputtered or ALD film isn't made so, and its structure may differ.", "known_errors": {"levels": "At 30 sites of ten such defects in three compositions, r²SCAN's search was repeated with up to twice the starts and other random shakes. Of their 55 forms, 51 kept their energy within 0.05 eV. The other four differed by 0.3 to 0.5 eV (20 to 35% of r²SCAN's mean gap), two each way, so a search can miss a lower form. In cells four times as large, relaxed again in r²SCAN at the lower cutoff and with no new search, 55 formation energies moved by 0.13 eV, and 39 levels by 0.12 (root mean squares; both about 9% of that gap). Those of charged added O, of two holes and of two trapped electrons moved by up to 0.5. At the same structures, 16 r²SCAN levels differed in VASP by 0.04 eV, and 47 formation energies by 0.08 (root mean squares; 3 and 6% of that gap). From each method's conduction edge, 27 two-electron levels of added O, and of N, F or Cl in an O's place, lay on average 0.60 eV higher in r²SCAN than in the RPA with G₀W₀'s edge, and 0.42 higher in HSE06 (20 and 14% of G₀W₀'s gap). DD-PBE0's and HISS's differed from the RPA's by 2 and 4% of it (root mean squares)."}, "lab_check": {"levels": "No energy or level of this defect in an amorphous film was compared with a measurement, so those and their trends with composition are unchecked. We found no sound measured energy of a peroxide of In, Ga or Zn. In crystals, the enthalpies of making Li₂O₂, SrO₂ and BaO₂ from their metals' oxides and O₂ were compared with measured ones, at 298 K and with r²SCAN's harmonic modes. HSE06's were too high by 0.29 eV for each added O (a root mean square; 49% of their size), which misses our bar of 0.2 eV, DD-PBE0's by 49%, HISS's by 41% and r²SCAN's by 27%. HSE06's changes between metals were off by 17% of the measured changes, within our bar of 50%. HSE06's gap of amorphous InGaZnO₄ is 21% under measured ones, and DD-PBE0's and HISS's are 8 to 9% over."}, "density_g/cm³": 5.2, "sites": "8 in 8 cells, each an O that was chosen beside its cell's widest void", "of_which_had_their_hops_searched,_and_so_could_settle_lower": 8, "mean_gap_eV": {"r²SCAN": 2.2, "HSE06": 3.41, "DD-PBE0": 4.72, "HISS": 4.39, "HSE06, relaxed": 3.44}, "sites_with_a_form_from_r²SCAN's_search,_by_charge": {"0": 8, "−1": 8, "−2": 8}, "sites_with_both_even_charges,_by_the_stablest_at_the_conduction_edge": {"r²SCAN": {"−2": 8}, "HSE06": {"−2": 8}, "DD-PBE0": {"−2": 8}, "HISS": {"−2": 8}, "HSE06, relaxed": {"−2": 8}}, "the level (0/−2) from the conduction edge, in eV": {"sites": 8, "mean": {"r²SCAN": -0.74, "HSE06": -1.0, "DD-PBE0": -1.54, "HISS": -1.42, "HSE06, relaxed": -1.02}, "standard_deviation": {"r²SCAN": 0.11, "HSE06": 0.11, "DD-PBE0": 0.12, "HISS": 0.13, "HSE06, relaxed": 0.11}, "least": {"r²SCAN": -0.9, "HSE06": -1.19, "DD-PBE0": -1.73, "HISS": -1.62, "HSE06, relaxed": -1.21}, "most": {"r²SCAN": -0.59, "HSE06": -0.83, "DD-PBE0": -1.35, "HISS": -1.2, "HSE06, relaxed": -0.85}}, "the level (0/−1) from the conduction edge, in eV": {"sites": 8, "mean": {"r²SCAN": -0.82, "HSE06": -1.12, "DD-PBE0": -1.66, "HISS": -1.57, "HSE06, relaxed": -1.14}, "standard_deviation": {"r²SCAN": 0.23, "HSE06": 0.23, "DD-PBE0": 0.21, "HISS": 0.19, "HSE06, relaxed": 0.23}, "least": {"r²SCAN": -1.21, "HSE06": -1.53, "DD-PBE0": -2.06, "HISS": -1.95, "HSE06, relaxed": -1.54}, "most": {"r²SCAN": -0.5, "HSE06": -0.82, "DD-PBE0": -1.42, "HISS": -1.39, "HSE06, relaxed": -0.83}}, "the level (−1/−2) from the conduction edge, in eV": {"sites": 8, "mean": {"r²SCAN": -0.65, "HSE06": -0.89, "DD-PBE0": -1.42, "HISS": -1.27, "HSE06, relaxed": -0.91}, "standard_deviation": {"r²SCAN": 0.16, "HSE06": 0.15, "DD-PBE0": 0.15, "HISS": 0.15, "HSE06, relaxed": 0.15}, "least": {"r²SCAN": -0.93, "HSE06": -1.11, "DD-PBE0": -1.59, "HISS": -1.46, "HSE06, relaxed": -1.12}, "most": {"r²SCAN": -0.36, "HSE06": -0.59, "DD-PBE0": -1.11, "HISS": -0.95, "HSE06, relaxed": -0.62}}, "the correlation energy U, which is the second electron's level less the first's, in eV": {"sites": 8, "mean": {"r²SCAN": 0.17, "HSE06": 0.23, "DD-PBE0": 0.25, "HISS": 0.3, "HSE06, relaxed": 0.23}, "standard_deviation": {"r²SCAN": 0.33, "HSE06": 0.31, "DD-PBE0": 0.28, "HISS": 0.23, "HSE06, relaxed": 0.31}, "least": {"r²SCAN": -0.42, "HSE06": -0.29, "DD-PBE0": -0.17, "HISS": 0.02, "HSE06, relaxed": -0.29}, "most": {"r²SCAN": 0.62, "HSE06": 0.68, "DD-PBE0": 0.67, "HISS": 0.65, "HSE06, relaxed": 0.67}}, "the formation energy at charge 0, in eV": {"sites": 8, "mean": {"r²SCAN": 0.74, "HSE06": 1.18, "DD-PBE0": 1.14, "HISS": 1.08, "HSE06, relaxed": 1.17}, "standard_deviation": {"r²SCAN": 0.26, "HSE06": 0.25, "DD-PBE0": 0.25, "HISS": 0.23, "HSE06, relaxed": 0.25}, "least": {"r²SCAN": 0.55, "HSE06": 0.95, "DD-PBE0": 0.9, "HISS": 0.83, "HSE06, relaxed": 0.95}, "most": {"r²SCAN": 1.3, "HSE06": 1.72, "DD-PBE0": 1.66, "HISS": 1.54, "HSE06, relaxed": 1.71}}, "the formation energy at charge −1, in eV": {"sites": 8, "mean": {"r²SCAN": -0.08, "HSE06": 0.06, "DD-PBE0": -0.52, "HISS": -0.49, "HSE06, relaxed": 0.03}, "standard_deviation": {"r²SCAN": 0.37, "HSE06": 0.38, "DD-PBE0": 0.37, "HISS": 0.36, "HSE06, relaxed": 0.38}, "least": {"r²SCAN": -0.66, "HSE06": -0.54, "DD-PBE0": -1.12, "HISS": -1.07, "HSE06, relaxed": -0.57}, "most": {"r²SCAN": 0.41, "HSE06": 0.58, "DD-PBE0": -0.01, "HISS": 0.06, "HSE06, relaxed": 0.54}}, "the formation energy at charge −2, in eV": {"sites": 8, "mean": {"r²SCAN": -0.73, "HSE06": -0.83, "DD-PBE0": -1.94, "HISS": -1.76, "HSE06, relaxed": -0.88}, "standard_deviation": {"r²SCAN": 0.3, "HSE06": 0.32, "DD-PBE0": 0.32, "HISS": 0.34, "HSE06, relaxed": 0.32}, "least": {"r²SCAN": -1.26, "HSE06": -1.4, "DD-PBE0": -2.51, "HISS": -2.36, "HSE06, relaxed": -1.44}, "most": {"r²SCAN": -0.36, "HSE06": -0.44, "DD-PBE0": -1.6, "HISS": -1.4, "HSE06, relaxed": -0.49}}}